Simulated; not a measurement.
{"formula": "Sr2RhN2", "space_group": "I4/mmm", "property": "relaxed structure and formation energy", "method": {"name": "r²SCAN", "program": "dft", "known_error": "On compounds other than oxides and halides in our tests, it missed measured formation enthalpies by 0.06 eV per atom and volumes by 1.6% on average. Its competing phases and elements may have used one too. Put on one zero, their energies agreed within 0.13 meV per atom in nine of ten, but about one magnetic run in fifty ended in another state."}, "notes": ["A learned potential took the relaxation's first steps, and DFT finished it. No distortion of lower symmetry was looked for, except any that an order of spins or orbitals brings, so the crystal may be unstable against one.", "The hull is built from a list of measured and predicted phases of these elements, in the same method. Most of those were relaxed by a learned potential and then loosely by DFT, which in a few left the potential's cell as it was.", "In our tests the cohesive energies of 22 transition metals missed by 0.4 eV per atom on average, and a compound carries its elements' errors in proportion.", "The states at the Fermi level are averaged over about 0.1 eV.", "The formation energy is relative to fcc Sr (ferromagnetic in r²SCAN, unlike the real metal; the moments lower that metal by about 8 meV per Sr atom), fcc Rh and N₂ molecules.", "Our list of phases has no other structure of this formula, so none was compared.", "The calculation leaves out spin–orbit coupling, which is strong on Rh, and can change or remove the moments, and with them the order and any gap.", "r²SCAN can give a metal moments that are too large, or that the real one lacks, and can choose the wrong order."], "caution": "Some of these results are doubtful; see the notes after them.", "structure": {"cell": {"a": 3.864, "c": 12.699}, "sites": [["Sr", "4e", 0, 0, 0.3541], ["Rh", "2a", 0, 0, 0], ["N", "4e", 0, 0, 0.1459]], "relaxed_in": "r²SCAN", "before_relaxation": {"source": "a calculated one, made by putting other elements into a structure from the Materials Project or the Crystallography Open Database and relaxing it with the learned potential PET-OMat", "space_group": "I4/mmm", "cell": {"a": 3.902, "c": 12.615}, "sites": [["Sr", "4e", 0, 0, 0.3555], ["Rh", "2a", 0, 0, 0], ["N", "4e", 0, 0, 0.147]]}}, "values": {"formation_energy_eV_per_atom": -0.604, "energy_above_hull_meV_per_atom": 62, "cohesive_energy_eV_per_atom": 4.33, "band_gap_eV": 0.0, "states_at_fermi_level_per_eV_per_atom": 0.61, "unenhanced_sommerfeld_coefficient_mJ_per_K2_per_mol_of_atoms": 1.44, "density_g_per_cm3": 5.36, "volume_Å3_per_atom": 18.96, "magnetic_order": "ferromagnetic", "kind_of_order_is_decided_in_this_method": false, "net_moment_μB_per_formula_unit": 1.03, "dimensions_of_bonding": 3, "is_polar": false, "nearest_neighbours_Å": {"Rh–N": 1.85, "Sr–N": 2.65}, "neighbours": {"Sr": "5 N (1 at 2.65 and 4 at 2.73 Å) [SrN₅ square pyramid]", "Rh": "2 N at 1.85 Å (180° apart)", "N": "1 Rh at 1.85 Å and 5 Sr (1 at 2.65 and 4 at 2.73 Å)"}, "shortest_distances_of_other_pairs_Å": {"Sr–Rh": 3.3, "Sr–Sr": 3.7, "Rh–Rh": 3.86}, "lowest_mixture_of_other_formulas": [{"formula": "SrRhN", "space_group": "P4_2/mmc", "share_of_atoms": 0.6, "formation_energy_eV_per_atom": -0.658, "structure_is_from": "Alexandria"}, {"formula": "SrN", "space_group": "C2/m", "share_of_atoms": 0.4, "formation_energy_eV_per_atom": -0.679, "structure_is_from": "the Materials Project"}], "energy_above_that_mixture_meV_per_atom": 62}, "notes_on_the_results": {"notes": ["Through its 5 N, Sr shares edges with 8 Sr, and corners with 4 Sr (Sr–N–Sr 180°). That count leaves out Rh.", "The magnetic order is undecided, since the lowest states are too close to rank with confidence.", "The Rh ions lie on a symmetry axis and, by a rough count from the net moment, may have their d level partly filled. Uniform strains that split it led to no clearly lower state, but no run started from a Jahn–Teller distortion that alternates from ion to ion. So r²SCAN could have missed a gap that needs such a distortion, or an order of the orbitals or charges."]}, "run_times": {"relaxation_and_ground_state": ["The learned potential PET-MAD, first guess at the structure, which DFT may not use (5 atoms): 10 s on 4 vCPUs (Intel Xeon).", "r²SCAN single point, 16 runs: from 6 s (5 atoms, 400 k-points, light settings) to 24 s (10 atoms, 64 k-points, spin-polarised, light settings) on 4 vCPUs (AMD EPYC), summing to 3.0 min.", "r²SCAN single point, 4 runs (spin-polarised): from 12 s (10 atoms, 288 k-points, light settings) to 53 s (20 atoms, 400 k-points) on 16 vCPUs (AMD EPYC), summing to 98 s.", "r²SCAN relaxation (5 atoms, 400 k-points, spin-polarised, 5 steps): 17 s on 4 vCPUs (AMD EPYC).", "r²SCAN relaxation, 2 runs (spin-polarised): 11 s (5 atoms, 392 k-points, 7 steps) and 87 s (20 atoms, 400 k-points, 5 steps) on 16 vCPUs (AMD EPYC).", "r²SCAN single point with band energies (5 atoms, 1,600 k-points, bands at 210 k-points, spin-polarised): 13 s on 16 vCPUs (AMD EPYC).", "Together these used 69 vCPU-minutes."]}}